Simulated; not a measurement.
{"formula": "ThRu2P2", "space_group": "Pnma", "property": "Mössbauer parameters", "of": {"nucleus": "99Ru"}, "method": {"name": "r²SCAN", "program": "dft", "known_error": "In our tests its isomer shifts missed 11 measured ones by 0.06 mm/s on average, of a range of 1.9."}, "notes": ["The parameters are for atoms at rest. Velocities are for the γ ray of 89.4 keV. The coupling is eQVzz, for the excited level's tabulated quadrupole moment Q of +231 mb (Stone, IAEA, INDC(NDS)-0833, 2021). A site's number counts its element's sites in the structure's order.", "The isomer shift is against Ru metal, from the density at the nucleus by a straight line that is fitted to the measured shifts of 11 sites. Four of those are complex ions, which we calculated in salts of our own choice. We haven't compared this nucleus's calculated couplings with measured ones.", "Spin–orbit coupling is left out, which can move the gradients at and beside Th. In our tests it moved some heavy elements' by next to nothing, and Bi's in Bi₂Se₃ by over half."], "caution": "The crystal's structure or ground state is in some doubt; see the notes after the results.", "structure": {"cell": {"a": 7.553, "b": 4.154, "c": 10.477}, "sites": [["Th", "4c", 0.2343, 0.25, 0.1689], ["Ru", "4c", 0.1108, 0.25, 0.4506], ["Ru", "4c", 0.1317, 0.25, 0.8687], ["P", "4c", 0.4044, 0.25, 0.4696], ["P", "4c", 0.4695, 0.25, 0.8412]], "relaxed_in": "r²SCAN", "starting_structure": "a calculated one from the Materials Project"}, "values": {"sites": {"Ru1": {"isomer_shift_mm_per_s": -0.42, "quadrupole_coupling_mm_per_s": -0.5, "Vzz_1e21_V_per_m2": -6.49, "asymmetry": 0.09, "Vzz_axis": "at 57° to its shortest bond (to P)"}, "Ru2": {"isomer_shift_mm_per_s": -0.42, "quadrupole_coupling_mm_per_s": -0.63, "Vzz_1e21_V_per_m2": -8.11, "asymmetry": 0.51, "Vzz_axis": "along c"}}, "mean_isomer_shift_mm_per_s": -0.42}, "ground_state": {"method": "r²SCAN", "program": "dft", "energy_above_hull_meV_per_atom": 0, "magnetic_order": "none"}, "notes_on_the_results": {"notes": ["By Löwdin's projections, Ru1's d orbitals hold 7.43 electrons, and dxy + dx²−y² − (dxz + dyz)/2 − dz² is −0.11, with z along the axis of Vzz; Ru2's d orbitals hold 7.43 electrons, and dxy + dx²−y² − (dxz + dyz)/2 − dz² is −0.17, with z along the axis of Vzz. These counts move charge from anions to cations, so they compare only between sites with like neighbours, and to about 0.03 electron. A positive imbalance makes Vzz more positive, but uneven p orbitals, which aren't counted, often outweigh it.", "The remaining notes are on the crystal's structure and ground state.", "Learned potentials relaxed some other structures of this formula and put them higher, and DFT didn't calculate them, so one may still be lower.", "In r²SCAN, a gap as narrow as this crystal's is often half the real one, or less."]}, "run_times": {"this_property": ["r²SCAN single point with electric field gradients (20 atoms, 120 k-points): 30 s on 4 vCPUs (AMD EPYC).", "r²SCAN single point (20 atoms, 120 k-points): 39 s on 4 vCPUs (AMD EPYC).", "Together these used 4.6 vCPU-minutes."]}}